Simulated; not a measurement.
{"formula": "GaAs", "space_group": "F-43m", "property": "a dopant's or impurity's charge states, levels and formation energy", "of": {"defect": "interstitial C"}, "series": ["Guests between the atoms in GaAs (F-43m)", "C between the atoms in different crystals"], "results": {"r²SCAN": {"method": {"name": "r²SCAN supercell at one k-point, searched from several starting structures in PBEsol, corrected for its size, and set against HSE06's band edges, with the energies of the states that are stable or nearly so from a larger supercell of 128 atoms at four k-points", "program": "VASP 6.6.1 for the supercells and the alignment of the band edges, and our DFT code for the host's permittivities, gap in HSE06 and competing phases, with our own scripts for the search, the relaxations and the size correction", "known_error": "As it's run here, against 10 measured levels of interstitials (all in Si or Ge), this method was 0.08 eV off on average, or 7% of the gap (18% at worst), where guessing mid-gap is 27% off. Any that it didn't find in the gap (2) count as at its edge. That passed our mark. The tests of the method as it's run here weren't blind: the calculation, and our rules for which values count, were refined after results on those cases had been seen, though nothing was fitted to them. Formation energies were checked only for 8 interstitial 3d metals in Si, and were 0.43 eV (16%) from measured ones on average, and mostly too low.", "formation_energies": "They are VASP's, all raised by 0.01 eV, which is our DFT code's difference from it on single points at a charge of 0, each with its own elements. That is because VASP's PAW files here are lighter."}, "values": {"host_band_gap_in_HSE06_eV": 1.36, "stable_charges": [1, 0, -1], "transition_levels": [{"charges": "+1/0", "above_valence_band_eV": 0.44, "below_conduction_band_eV": 0.92}, {"charges": "0/-1", "above_valence_band_eV": 1.02, "below_conduction_band_eV": 0.34}], "formation_energy_with_fermi_level_at_valence_band_top_eV": {"+2": 4.79, "+1": 4.44, "0": 4.88, "-1": 5.9, "-2": 7.69}, "formation_energy_with_fermi_level_in_mid_gap_eV": 4.88, "growth_for_these_energies": {"favours_the_defect": "most", "chemical_potentials_from_elements_at_0_K_eV": {"C": 0.0}, "in_equilibrium_with": ["elemental C"]}, "unpaired_electrons": {"+1": 1, "0": null, "-1": 1}, "capture_of_a_carrier": {"charge_before": 1, "captures": "electron", "zero_phonon_line_eV": 0.92, "relaxation_energy_eV": 0.76, "mean_phonon_energy_meV": null, "huang_rhys_factor": null, "classical_barrier_to_nonradiative_capture_eV": null, "emission_peak_if_radiative_eV": null, "emission_width_at_300_K_eV": null}}, "bader_charges": {"method": "Bader's partition of r²SCAN's density in our DFT code, on VASP's structures and spins, in units of e. They are usually much smaller than formal charges.", "by_the_cell's_charge": {"+1": {"guest": -1.15, "nearest_neighbours": [{"element": "Ga", "count": 1, "mean_charge": 0.88, "in_the_perfect_crystal": 0.77}, {"element": "As", "count": 2, "mean_charge": -0.1, "in_the_perfect_crystal": -0.77}]}, "0": {"guest": -1.18, "nearest_neighbours": [{"element": "Ga", "count": 2, "mean_charge": 0.96, "in_the_perfect_crystal": 0.77}, {"element": "As", "count": 1, "mean_charge": -0.07, "in_the_perfect_crystal": -0.77}]}, "−1": {"guest": -1.23, "nearest_neighbours": [{"element": "Ga", "count": 2, "mean_charge": 0.94, "in_the_perfect_crystal": 0.77}, {"element": "As", "count": 1, "mean_charge": -0.16, "in_the_perfect_crystal": -0.77}]}}}, "second_code": {"method": "Our DFT code repeated the stable states in r²SCAN as single points on VASP's structures and spins, with its own PAW files and its own energies of the elements. It then searched each for a lower electronic state, with the spin free and the atoms held. The structures, the band edges, any change in a larger supercell and any hydrogen-like estimate are taken from the first calculation, so those aren't checked.", "levels_above_valence_band": {"(+1/0)": {"VASP_eV": 0.44, "dft_eV": 0.44, "difference_as_percent_of_the_gap": 0.2}, "(0/−1)": {"VASP_eV": 1.02, "dft_eV": 1.02, "difference_as_percent_of_the_gap": 0.1}}, "formation_energy_from_the_elements_in_mid_gap": {"VASP_eV": 4.87, "dft_eV": 4.88, "difference_as_percent": 0.3}, "search_by_charge": {"+1": "It found no state more than 0.05 eV lower.", "0": "It found no state more than 0.05 eV lower.", "−1": "It found no state more than 0.05 eV lower."}}}, "HSE06": {"method": {"name": "HSE06 supercell at one k-point, with the atoms relaxed from where r²SCAN left them after a search in PBEsol, and corrected for its size, with r²SCAN's changes of energy in a larger supercell of 128 atoms at four k-points", "program": "Our DFT code, after the semilocal runs in VASP 6.6.1, with our own scripts for the search, the relaxations and the size correction", "known_error": "As it's run here, against 9 measured levels of interstitials (all in Si or Ge), this method was 0.13 eV off on average, or 12% of the gap (28% at worst), where guessing mid-gap is 26% off. Any that it didn't find in the gap (2) count as at its edge. That missed our pass mark, since it lacked over a fifth of the levels. It gave no value for 1 more. The tests of the method as it's run here weren't blind: the calculation, and our rules for which values count, were refined after results on those cases had been seen, though nothing was fitted to them."}, "values": {"host_band_gap_eV": 1.36, "stable_charges": [1, 0, -1], "transition_levels": [{"charges": "+1/0", "above_valence_band_eV": 0.55, "below_conduction_band_eV": 0.8}, {"charges": "0/-1", "above_valence_band_eV": 1.05, "below_conduction_band_eV": 0.31}], "capture_of_a_carrier": {"charge_before": 1, "captures": "electron", "zero_phonon_line_eV": 0.8, "relaxation_energy_eV": 0.77, "mean_phonon_energy_meV": null, "huang_rhys_factor": null, "classical_barrier_to_nonradiative_capture_eV": null, "emission_peak_if_radiative_eV": null, "emission_width_at_300_K_eV": null}}}, "DD-RSH-CAM": {"method": {"name": "DD-RSH-CAM supercell at one k-point, with the atoms relaxed from where r²SCAN left them after a search in PBEsol, and corrected for its size, with r²SCAN's changes of energy in a larger supercell of 128 atoms at four k-points", "program": "Our DFT code, after the semilocal runs in VASP 6.6.1, with our own scripts for the search, the relaxations and the size correction", "known_error": "As it's run here, against 9 measured levels of interstitials (all in Si or Ge), this method was 0.23 eV off on average, or 20% of the gap (54% at worst), and mostly too high, where guessing mid-gap is 26% off. Any that it didn't find in the gap (2) count as at its edge. That missed our pass mark, since it lacked over a fifth of the levels. It gave no value for 1 more. The tests of the method as it's run here weren't blind: the calculation, and our rules for which values count, were refined after results on those cases had been seen, though nothing was fitted to them."}, "values": {"host_band_gap_eV": 1.57, "stable_charges": [1, 0, -1], "transition_levels": [{"charges": "+1/0", "above_valence_band_eV": 0.59, "below_conduction_band_eV": 0.98}, {"charges": "0/-1", "above_valence_band_eV": 1.07, "below_conduction_band_eV": 0.5}], "capture_of_a_carrier": {"charge_before": 1, "captures": "electron", "zero_phonon_line_eV": 0.98, "relaxation_energy_eV": 0.74, "mean_phonon_energy_meV": null, "huang_rhys_factor": null, "classical_barrier_to_nonradiative_capture_eV": null, "emission_peak_if_radiative_eV": null, "emission_width_at_300_K_eV": null}}}}, "agreement": "The functionals r²SCAN, HSE06 and DD-RSH-CAM agree that this defect can turn positive (a donor level) or negative (an acceptor level), and that it is stable at a charge of +1, 0 and −1. A level counts here however deep it is, and needn't dope the crystal. Of the levels that can be compared, (0/−1) differs most: r²SCAN, HSE06 and DD-RSH-CAM put it 75%, 77% and 68% of the way up their gaps, and differ by 9% of the gap. These results aren't independent: the hybrids start from r²SCAN's structures and spins, or from each other's, and try no other charge, and r²SCAN takes HSE06's band edges.", "formation_energy_from_the_elements_in_mid_gap": {"about": "The guest comes from its element at 0 K, and any atom that it replaces returns to its own, so no compound limits their chemical potentials. The Fermi level is in the middle of HSE06's gap, and each method has its own lowest charge there. The elements have r²SCAN's structures and magnetic orders in each method, but for weak moments and moves worth under 0.05 eV, and any change that r²SCAN found in a larger supercell is added in each. Unless it's noted otherwise, the r²SCAN and rev-vdW-DF2 values are VASP's, shifted by our DFT code's difference from it on single points in r²SCAN. The HSE06 value comes from the same code and supercells as its levels, with no dispersion forces. The rev-vdW-DF2 value comes from single points in VASP on r²SCAN's structures and spins, at each charge within 0.5 eV of the lowest in r²SCAN. HSE06's and rev-vdW-DF2's formation energies haven't been checked against measurements.", "r²SCAN": {"program": "VASP, shifted towards our DFT code", "charge": 0, "energy_eV": 4.88}, "HSE06": {"program": "our DFT code", "charge": 0, "energy_eV": 5.12, "by_charge_with_fermi_level_at_valence_band_top_eV": {"+1": 4.57, "0": 5.12, "−1": 6.17}}, "rev-vdW-DF2": {"program": "VASP, shifted towards our DFT code", "charge": 0, "energy_eV": 4.94}, "agreement": {"on_the_sign": "they agree", "spread_eV": 0.24, "spread_as_percent_of_the_mean_size": 5}}, "explaining_quantities": {"about": "These are for the first supercell, and the charges that came out stable, except those whose energy is only an estimate. Each functional relaxes from the last one's structure, and stops once it's predicted to gain under 8 meV more (16 in r²SCAN, after its first step), so distances may be a few hundredths of an Å off its own minimum, or still the last one's. One k-point can split bonds that should be equal, by as much as 6% for a soft centre in a narrow gap, and so a splitting of that size doesn't show a real distortion. A guest's move off its site may be false too. Orbitals are Kohn–Sham ones at the supercell's one k-point, which misses the band edges, and count from that functional's own valence-band top with no correction for the cell's charge, so they aren't transition levels. The nearest atoms needn't all be bonded.", "host_band_edges_on_r²SCAN's_structure_with_the_mean_potentials_aligned": {"r²SCAN": {"valence_band_top_eV": 0.0, "conduction_band_bottom_eV": 0.93}, "HSE06": {"valence_band_top_eV": -0.17, "conduction_band_bottom_eV": 1.19}}, "host_static_permittivity_in_r²SCAN_principal_values": [13.6, 13.6, 13.6], "r²SCAN": {"moments_and_shares": "within VASP's atomic spheres", "by_charge": {"+1": {"nearest_atoms_Å": {"As": [1.9, 1.9], "Ga": [1.9, 3.42]}, "largest_move_of_a_host_atom_Å": 0.87, "the_cell's_moment_μB": 1, "moment_on_the_guest_μB": 0.39, "highest_filled_orbital": {"eV": -0.25, "percent_on_the_guest": 27}, "lowest_empty_orbital": {"eV": 1.2, "percent_on_the_guest": 36}}, "0": {"is_settled": false, "nearest_atoms_Å": {"As": [1.85, 3.33], "Ga": [1.95, 1.96]}, "largest_move_of_a_host_atom_Å": 0.79, "the_cell's_moment_μB": 2, "moment_on_the_guest_μB": 0.44, "highest_filled_orbital": {"eV": 0.18, "percent_on_the_guest": 9}, "lowest_empty_orbital": {"eV": 1.19, "percent_on_the_guest": 8}}, "-1": {"nearest_atoms_Å": {"As": [1.88], "Ga": [1.92, 1.95, 3.31]}, "largest_move_of_a_host_atom_Å": 1.1, "the_cell's_moment_μB": 1, "moment_on_the_guest_μB": 0.38, "highest_filled_orbital": {"eV": 0.5, "percent_on_the_guest": 17}, "lowest_empty_orbital": {"eV": 1.74, "percent_on_the_guest": 17}}}}, "HSE06": {"moments_and_shares": "Hirshfeld's and Voronoi's, in our DFT code", "by_charge": {"+1": {"nearest_atoms_Å": {"Ga": [1.9, 3.43], "As": [1.9, 1.9]}, "largest_move_of_a_host_atom_Å": 0.86, "the_cell's_moment_μB": 1, "moment_on_the_guest_μB": 0.56, "highest_filled_orbital": {"eV": -0.3, "percent_on_the_guest": 27}, "lowest_empty_orbital": {"eV": 1.56, "percent_on_the_guest": 43}}, "0": {"nearest_atoms_Å": {"As": [1.83, 3.38], "Ga": [1.95, 1.96]}, "largest_move_of_a_host_atom_Å": 0.83, "the_cell's_moment_μB": 2, "moment_on_the_guest_μB": 0.65, "highest_filled_orbital": {"eV": 0.15, "percent_on_the_guest": 9}, "lowest_empty_orbital": {"eV": 1.65, "percent_on_the_guest": 8}}, "-1": {"nearest_atoms_Å": {"As": [1.87], "Ga": [1.92, 1.94, 3.3]}, "largest_move_of_a_host_atom_Å": 1.1, "the_cell's_moment_μB": 1, "moment_on_the_guest_μB": 0.57, "highest_filled_orbital": {"eV": 0.43, "percent_on_the_guest": 18}, "lowest_empty_orbital": {"eV": 2.14, "percent_on_the_guest": 29}}}}, "DD-RSH-CAM": {"moments_and_shares": "Hirshfeld's and Voronoi's, in our DFT code", "by_charge": {"+1": {"nearest_atoms_Å": {"As": [1.9, 1.9], "Ga": [1.9, 3.43]}, "largest_move_of_a_host_atom_Å": 0.87, "the_cell's_moment_μB": 1, "moment_on_the_guest_μB": 0.56, "highest_filled_orbital": {"eV": -0.28, "percent_on_the_guest": 26}, "lowest_empty_orbital": {"eV": 1.64, "percent_on_the_guest": 41}}, "0": {"nearest_atoms_Å": {"As": [1.83, 3.36], "Ga": [1.95, 1.96]}, "largest_move_of_a_host_atom_Å": 0.82, "the_cell's_moment_μB": 2, "moment_on_the_guest_μB": 0.66, "highest_filled_orbital": {"eV": 0.21, "percent_on_the_guest": 9}, "lowest_empty_orbital": {"eV": 1.67, "percent_on_the_guest": 8}}, "-1": {"nearest_atoms_Å": {"As": [1.87], "Ga": [1.92, 1.94, 3.3]}, "largest_move_of_a_host_atom_Å": 1.11, "the_cell's_moment_μB": 1, "moment_on_the_guest_μB": 0.57, "highest_filled_orbital": {"eV": 0.47, "percent_on_the_guest": 18}, "lowest_empty_orbital": {"eV": 2.23, "percent_on_the_guest": 29}}}}}, "structure": {"host": {"relaxed_in": "r²SCAN", "relaxed_by": "our DFT code", "cell": {"a": 5.668}, "sites": [["Ga", "4a", 0, 0, 0], ["As", "4c", 0.25, 0.25, 0.25]], "starting_structure": "a measured one from the Crystallography Open Database"}, "defect_in_r²SCAN": {"supercell_vectors_Å": [[-8.502, 0.0, 8.502], [0.0, 8.502, 8.502], [-8.502, 8.502, 0.0]], "the_16_nearest_atoms_from_the_guest_by_charge_Å": {"+1": [["As", 1.27, -0.66, -1.25], ["As", -1.25, -0.66, 1.27], ["Ga", -0.02, 1.9, -0.01], ["Ga", -0.09, -1.91, -2.84], ["Ga", -2.85, -1.91, -0.08], ["Ga", 0.1, -1.91, 2.86], ["Ga", 2.86, -1.91, 0.11], ["As", 1.55, 2.72, 1.55], ["As", -1.57, 2.73, -1.56], ["As", -1.46, -3.36, -1.45], ["Ga", 2.7, 1.0, -2.7], ["As", 1.47, -3.36, 1.47], ["Ga", -2.7, 1.01, 2.71], ["Ga", 2.82, 1.04, 2.83], ["Ga", -2.83, 1.03, -2.83], ["As", -1.42, -0.39, -4.21]], "0, not settled": [["As", 1.83, 0.26, -0.1], ["Ga", -0.64, 1.39, 1.2], ["Ga", -0.56, -1.22, -1.43], ["As", -1.88, -2.74, -0.1], ["As", -1.91, 0.08, 2.75], ["Ga", 2.73, -1.38, 1.4], ["As", -1.81, 0.18, -2.98], ["As", -1.82, 2.99, -0.18], ["Ga", 2.69, 1.75, -1.74], ["Ga", -3.31, -1.34, 1.31], ["As", 1.06, -2.65, 2.66], ["As", 0.95, 2.84, 2.58], ["Ga", -3.26, 1.59, -1.59], ["As", 0.98, -2.62, -2.87], ["Ga", -0.37, -4.09, 1.27], ["Ga", -0.37, -1.26, 4.1]], "-1": [["As", -0.52, -1.73, 0.51], ["Ga", 1.31, 0.56, -1.3], ["Ga", -1.22, 0.87, 1.24], ["Ga", 1.49, -2.58, 1.44], ["Ga", -1.44, -2.59, -1.49], ["As", -0.01, 1.91, -2.83], ["As", 2.83, 1.92, 0.02], ["As", -2.87, 2.03, -0.07], ["As", 0.09, 2.03, 2.89], ["As", -2.66, -0.81, 2.68], ["Ga", -1.42, 3.4, -1.48], ["Ga", 1.49, 3.41, 1.44], ["As", 2.77, -0.86, -2.76], ["As", -2.78, -0.99, -2.81], ["As", 2.81, -0.98, 2.78], ["Ga", -4.19, 0.47, -1.43]]}}}, "notes": {"on all the methods": ["Charges from +4 to −2 were calculated, in a supercell of 54 atoms whose images lie 12.0 Å apart. There, at one mean-value k-point, away from Γ, VASP relaxed 120 defect structures with PBEsol, and then, with r²SCAN, the best at each charge that the defect held. A relaxation stops, often at its first step in the second functional, once it is predicted to gain under 4 meV more in the first or 8 meV in the second (16 after its first step), and that gain is counted. One that runs out of steps may have up to 50 meV left. The size correction (after Kumagai and Oba) uses a static permittivity of 13.6. Of the structures in PBEsol, 60 began from random places, at charges of +2, +1, 0, −1 and −2. Where PBEsol left other forms near the best there, the lowest few were relaxed in r²SCAN too. Last, seven in PBEsol began from the best structure of a nearby charge. That stage, with its finds carried to nearby charges, lowered the first supercell's own state by 0.14 eV at +1 and 0.29 eV at 0. Since the first supercell's size can decide between close structures, two more of them, at a charge of −1, were relaxed in r²SCAN in a larger one too. So was one that came of relaxing a winner's structure at a nearby charge in the first supercell, at a charge of 0. For the charge −1 such a structure lies 0.29 eV (21% of HSE06's gap) below the earlier choice there, and 0.13 eV below it in the first supercell. It takes that one's place in both cells. A structure that was replaced didn't go on to the hybrids, in which it could be the lower.", "Only its likeliest places and some random ones were calculated, so a lower one may have been missed.", "A guest that takes a host atom's site, and leaves that atom between the others, can count as this defect too, but the search often misses such forms. The values aren't compared with those of the two as separate defects, which may cost less.", "Only the nearest neighbours are listed, so longer bonds may be left out.", "Every value leaves out spin–orbit coupling, which in r²SCAN narrows the host's gap by 0.11 eV (11%).", "The host was relaxed with its symmetry kept. On a coarser k-mesh that both codes took, VASP's gap with the supercell's PAW files differs from our DFT code's in HSE06 by −0.016 eV (−1.2%), and in DD-RSH-CAM by −0.075 eV (−4.7%). The conduction-band bottom is set by our DFT code's gap, so depths below it from VASP's cells would change by as much against VASP's own.", "DD-RSH-CAM's share of exact exchange comes from the electronic permittivity in r²SCAN, and wasn't made self-consistent. Fitted to the screening in the random-phase approximation on r²SCAN's bands, its inverse range is 1.20 Å⁻¹.", "The search can still miss a lower structure. In 91 settled defects of a random sample, twelve further random starting structures at each charge that they held lowered the least energy at some Fermi level by over 0.1 eV in 11, in r²SCAN's first supercell. The median of those falls was 0.4 eV (17% of the gap), and the largest 1.9 eV. Counting unstable charges too, 27 of 424 states fell by over 0.1 eV. This record's values include no such further random structures.", "At a charge of +1 and 0, the stage with random starts replaced the search's earlier state, for a gain of under 0.5 eV. That earlier state didn't go on to any larger supercell or hybrid, where it could be the lower. ", "To scale any error here, 0.1 eV is 7.4% of this crystal's gap in HSE06. The tests and other runs of ours that the methods' notes cite mostly used earlier builds of the programs."], "on r²SCAN": ["Aligned by the mean electrostatic potential, HSE06's valence-band top lies 0.17 eV below r²SCAN's, and its conduction-band bottom 0.25 eV above r²SCAN's, whose gap is 0.93 eV with the supercell's settings. Unless it is said below, a deep level stays put while those edges move, so its depth changes by that edge's shift.", "With r²SCAN, VASP also relaxed the states that are stable or nearly so in a larger supercell, of 128 atoms whose images lie 16.0 Å apart, and corrected them likewise. That changed their energies by +0.10 eV at +1, −0.09 eV at 0, +0.03 eV at −1 and +0.21 eV at −2. In that cell they and the perfect crystal were last relaxed with four k-points in place of one, which by itself changed their energies by up to 0.17 eV. The results include those changes, while the structures and the relaxation that follows a capture are the first cell's. Any other charge takes the change of the nearest one that was repeated, or of that one's earlier structure where the larger cell chose another. Counting from the valence-band top, and with the structures that the larger cell chose, the first cell alone gave (+1/0) at 0.63 eV; (0/−1) at 0.89 eV. A still larger cell might move (+1/0) and (0/−1) by up to as much again, either way.", "At a charge of +1, with one unpaired electron and 65% of the atoms' spin on one C, it has 1 Ga at 1.90 Å and 2 As at 1.90 Å, and one Ga atom has moved 0.9 Å away from it. At a charge of 0, with two unpaired electrons and 67% of the atoms' spin on one C and one As, it has 1 As at 1.85 Å and 2 Ga at 1.95 Å, and one As atom has moved 0.8 Å away from it. At a charge of −1, with one unpaired electron and 66% of the atoms' spin on one C, it has 1 As at 1.88 Å and 2 Ga at 1.93 Å, and one As atom has moved 1.1 Å away from it.", "At a charge of −2 it or the atoms near it can rearrange, but the best such structure that was found misses being stable by 0.44 eV where it comes nearest: it has 3 Ga at 1.94 to 2.02 Å and 1 As at 2.02 Å, and one As atom has moved 1.5 Å away from it, and two As have formed a bond of 2.85 Å.", "At a charge of +1 the defect can capture an electron from the conduction-band bottom, which frees 0.92 eV. The atoms then rearrange, by 12.5 amu^½ Å in mass-weighted distance, and give 0.76 eV to phonons, so the emission peaks at 0.16 eV. Of that relaxation, 0.02 eV is the correction for the cell's size, mostly for the ions' polarisation beyond it. The motion and its forces are only those within the cell. An atom moves by 1.5 Å or more, even to the nearest copy of the final structure. Any error in HSE06's gap passes into these energies. So this capture's relaxation may include a step from one well to another, which one pair of parabolas doesn't describe, and no phonon energy, Huang–Rhys factor, barrier or width is given. By these energies so much of what the capture frees goes to phonons that it would hardly give light, so its peak is only for information. In our tests of an earlier version of this method in GaN, emission peaks were 0.15 to 0.9 eV too low, or 4 to 26% of its gap. This capture's relaxation rests on one k-point in the first supercell, and has no usable check on more. ", "The spin isn't settled, since in the first supercell, with no unpaired electrons the charge of 0 lies only about 0.14 eV higher than with two.", "With the Fermi level at the valence-band top, the formation energy is 6.61 eV at a charge of +4 and 6.38 eV at +3. By these runs those charges are never stable, and in a larger cell the defect may not keep them.", "The chemical potentials rest on energies at 0 K in r²SCAN, by our DFT code, of the elements, the host and any competing phases, each relaxed within its symmetry and searched for lower magnetic states in small cells. Those phases were picked from lists of known and predicted crystals by earlier calculations and learned potentials' estimates, so one may have been missed. Unmeasured cells that seem to be only the host with a little of the guest weren't counted."], "on HSE06": ["Our DFT code then relaxed the perfect cell and eight of the defect's structures in HSE06, on the same lattice. The perfect cell's atoms hardly moved. The valence-band top is the perfect cell's highest level, moved by HSE06's step from its k-point to the true top, and the gap of 1.4 eV is HSE06's by our DFT code.", "At each structure's end our DFT code searched for a lower electronic state, with the net spin free. The atoms were held in that search, so it can miss a state that is lower only once they have moved. For the states that count it found none more than 0.03 eV lower.", "With r²SCAN, VASP also relaxed the states that are stable or nearly so in a larger supercell, of 128 atoms whose images lie 16.0 Å apart, and corrected them likewise. That changed their energies by +0.10 eV at +1, −0.09 eV at 0, +0.03 eV at −1 and +0.21 eV at −2. In that cell they and the perfect crystal were last relaxed with four k-points in place of one, which by itself changed their energies by up to 0.17 eV. HSE06 wasn't run in that cell, and its energies at those charges are given the same changes. A still larger cell might move a level by up to as much again, either way. Any other charge takes the change of the nearest one that was repeated, or of that one's earlier structure where the larger cell chose another.", "As the Fermi level rises through the gap, the defect's charge goes from +1 to 0, then −1. (+1/0) lies 0.55 eV above the valence-band top and 0.80 eV below the conduction-band bottom. (0/−1) lies 1.05 eV above the valence-band top and 0.31 eV below the conduction-band bottom.", "Counting from the valence-band top, the study from r²SCAN's energies, in the same gap, has (+1/0) at 0.44 eV; (0/−1) at 1.02 eV.", "At a charge of +1, with one unpaired electron and 56% of the atoms' spin on one C, it has 1 Ga at 1.90 Å and 2 As at 1.90 Å, and one Ga atom has moved 0.9 Å away from it. At a charge of 0, with two unpaired electrons and 63% of the atoms' spin on one C and one As, it has 1 As at 1.83 Å and 2 Ga at 1.95 Å, and one As atom has moved 0.8 Å away from it. At a charge of −1, with one unpaired electron and 56% of the atoms' spin on one C, it has 1 As at 1.87 Å and 2 Ga at 1.93 Å, and one As atom has moved 1.1 Å away from it.", "At a charge of −2 it can rearrange, but the best such structure that was found misses being stable by 0.36 eV where it comes nearest: it has 3 Ga at 1.93 to 2.01 Å and 1 As at 2.02 Å, and one As atom has moved 1.5 Å away from it, and two As have formed a bond of 2.85 Å.", "The defect's own relaxation in HSE06 gained 0.04 eV at +4, 0.07 eV at +3, 0.01 eV at +2, 0.00 eV at +1, 0.03 eV at 0, 0.01 eV at −1 and 0.01 eV at −2.", "At a charge of +1 the defect can capture an electron from the conduction-band bottom, which frees 0.80 eV. The atoms then rearrange, by 12.6 amu^½ Å in mass-weighted distance, and give 0.77 eV to phonons, so the emission peaks at 0.03 eV. Of that relaxation, 0.02 eV is the correction for the cell's size, mostly for the ions' polarisation beyond it. The motion and its forces are only those within the cell. An atom moves by 1.5 Å or more, even to the nearest copy of the final structure. Any error in HSE06's gap passes into these energies. So this capture's relaxation may include a step from one well to another, which one pair of parabolas doesn't describe, and no phonon energy, Huang–Rhys factor, barrier or width is given. By these energies so much of what the capture frees goes to phonons that it would hardly give light, so its peak is only for information. This hybrid's light, as it's calculated here, wasn't checked against measurement. This capture's relaxation rests on one k-point in the first supercell, and has no usable check on more. ", "The search can miss holes that are trapped on separate anions, and the hybrid was given a further start for them only where its notes say so, on one choice of atoms. So a state with several holes may lie lower than any here, by some tenths of an eV or more, which would move or add levels on the valence band's side."], "on DD-RSH-CAM": ["Our DFT code then relaxed the perfect cell and eight of the defect's structures in DD-RSH-CAM, on the same lattice. The perfect cell's atoms hardly moved. The valence-band top is the perfect cell's highest level, moved by DD-RSH-CAM's step from its k-point to the true top, and the gap of 1.6 eV is DD-RSH-CAM's by our DFT code. DD-RSH-CAM's share of exact exchange falls from 100% at short range to 9% at long range, which is the inverse of the crystal's electronic permittivity, and is half way between at 0.4 Å.", "At each structure's end our DFT code searched for a lower electronic state, with the net spin free. The atoms were held in that search, so it can miss a state that is lower only once they have moved. For the states that count it found none more than 0.03 eV lower.", "With r²SCAN, VASP also relaxed the states that are stable or nearly so in a larger supercell, of 128 atoms whose images lie 16.0 Å apart, and corrected them likewise. That changed their energies by +0.10 eV at +1, −0.09 eV at 0, +0.03 eV at −1 and +0.21 eV at −2. In that cell they and the perfect crystal were last relaxed with four k-points in place of one, which by itself changed their energies by up to 0.17 eV. DD-RSH-CAM wasn't run in that cell, and its energies at those charges are given the same changes. A still larger cell might move a level by up to as much again, either way. Any other charge takes the change of the nearest one that was repeated, or of that one's earlier structure where the larger cell chose another.", "As the Fermi level rises through the gap, the defect's charge goes from +1 to 0, then −1. (+1/0) lies 0.59 eV above the valence-band top and 0.98 eV below the conduction-band bottom. (0/−1) lies 1.07 eV above the valence-band top and 0.50 eV below the conduction-band bottom.", "Counting from the valence-band top, the study from r²SCAN's energies, in HSE06's gap of 1.4 eV, has (+1/0) at 0.44 eV; (0/−1) at 1.02 eV. That puts (+1/0) 0.92 eV and (0/−1) 0.34 eV below HSE06's conduction-band bottom.", "At a charge of +1, with one unpaired electron and 56% of the atoms' spin on one C, it has 1 Ga at 1.90 Å and 2 As at 1.90 Å, and one Ga atom has moved 0.9 Å away from it. At a charge of 0, with two unpaired electrons and 63% of the atoms' spin on one C and one As, it has 1 As at 1.83 Å and 2 Ga at 1.96 Å, and one As atom has moved 0.8 Å away from it. At a charge of −1, with one unpaired electron and 57% of the atoms' spin on one C, it has 1 As at 1.87 Å and 2 Ga at 1.93 Å, and one As atom has moved 1.1 Å away from it.", "At a charge of −2 it can rearrange, but the best such structure that was found misses being stable by 0.07 eV where it comes nearest: it has 3 Ga at 1.93 to 2.01 Å and 1 As at 2.01 Å, and one As atom has moved 1.5 Å away from it, and two As have formed a bond of 2.85 Å.", "The defect's own relaxation in DD-RSH-CAM gained 0.02 eV at +4, 0.02 eV at +3, 0.01 eV at +2, 0.01 eV at +1, 0.03 eV at 0, 0.01 eV at −1 and 0.02 eV at −2.", "At a charge of +1 the defect can capture an electron from the conduction-band bottom, which frees 0.98 eV. The atoms then rearrange, by 12.7 amu^½ Å in mass-weighted distance, and give 0.74 eV to phonons, so the emission peaks at 0.24 eV. Of that relaxation, 0.02 eV is the correction for the cell's size, mostly for the ions' polarisation beyond it. The motion and its forces are only those within the cell. An atom moves by 1.5 Å or more, even to the nearest copy of the final structure. Any error in DD-RSH-CAM's gap passes into these energies. So this capture's relaxation may include a step from one well to another, which one pair of parabolas doesn't describe, and no phonon energy, Huang–Rhys factor, barrier or width is given. By these energies so much of what the capture frees goes to phonons that it would hardly give light, so its peak is only for information. This hybrid's light, as it's calculated here, wasn't checked against measurement. This capture's relaxation rests on one k-point in the first supercell, and has no usable check on more. ", "The search can miss holes that are trapped on separate anions, and the hybrid was given a further start for them only where its notes say so, on one choice of atoms. So a state with several holes may lie lower than any here, by some tenths of an eV or more, which would move or add levels on the valence band's side."]}, "run_times": ["HSE06 single point, with a search for lower states, in our DFT code (54 atoms): 215 s on 8 vCPUs (AMD EPYC).", "HSE06 relaxation, with a search for lower states, in our DFT code, 3 runs (54 to 55 atoms): 106 to 939 s each on 8 vCPUs (AMD EPYC).", "HSE06 band edges of the host in our DFT code (2 atoms): 6 s on 16 vCPUs (AMD EPYC).", "HSE06 relaxation, with a search for lower states, in our DFT code, 7 runs (55 atoms): 13 to 30 s each on one H200.", "DD-RSH-CAM single point, with a search for lower states, in our DFT code (54 atoms): 335 s on 8 vCPUs (AMD EPYC).", "DD-RSH-CAM relaxation, with a search for lower states, in our DFT code, 3 runs (54 to 55 atoms): 195 to 1,634 s each on 8 vCPUs (AMD EPYC, Intel Xeon).", "DD-RSH-CAM band edges of the host in our DFT code (2 atoms): 8 s on 16 vCPUs (AMD EPYC).", "DD-RSH-CAM relaxation, with a search for lower states, in our DFT code, 7 runs (55 atoms): 19 to 32 s each on one H200.", "HSE06 single point, with a search for lower states, in our DFT code (55 atoms): 17 s on one H200.", "DD-RSH-CAM single point, with a search for lower states, in our DFT code (55 atoms): 17 s on one H200.", "HSE06 single point of a reference in our DFT code (4 atoms): 16 s on 8 vCPUs (AMD EPYC).", "r²SCAN single point, with a search for lower states, in our DFT code, 4 runs (54 to 55 atoms): 32 to 139 s each on 8 vCPUs (AMD EPYC).", "r²SCAN single point of a reference in our DFT code (4 atoms): 4 s on 8 vCPUs (AMD EPYC)."]}